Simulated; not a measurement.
{"formula": "CaMgZnF6", "space_group": "P-31c", "property": "Seebeck coefficient against doping and temperature", "of": {"carriers": "holes"}, "method": {"name": "Boltzmann equation at a constant relaxation time, on r²SCAN's bands with spin–orbit coupling", "program": "The DFT code and BoltzTraP2 26.3.1", "known_error": "In our only tests with gaps over 1 eV in r²SCAN, on three oxides and TiCoSb, whose gaps reach 2.2 eV, it fell short of all 14 measured coefficients, typically by a third. Our checks add no k-points between the lines that a note describes, so a value can occasionally be off by several times what they show, above all where many bands cross near an edge, as in a supercell."}, "notes": ["Each mass is that of one parabolic band with as many holes and the same conductivity or Seebeck coefficient.", "The values without an axis are for grains of all orientations side by side.", "While one sign of carrier conducts, the coefficient depends on how the relaxation time changes with energy, and not on its length. The second set of values has scattering in proportion to the density of states, which in doped crystals missed measurements by more, nearly always falling short, and sometimes had the wrong sign.", "Doping only moves the Fermi level in the static crystal's bands, which is crude at 10²¹ per cm³. Phonon drag and polarons are left out, and whether the crystal can be so doped or so heated isn't calculated.", "The remaining notes are on the crystal's structure and ground state.", "The gap of a halide in r²SCAN is typically 25 to 35% too narrow, by our tests."], "caution": "Some of these results are doubtful; see the notes after them.", "values": {"net_doping_per_cm3": [1e+18, 1e+19, 1e+20, 1e+21], "seebeck_coefficient_microvolt_per_K": {"300 K": [833, 634, 436, 240], "600 K": [884, 686, 487, 288], "900 K": [898, 699, 501, 301]}, "seebeck_coefficient_with_scattering_by_density_of_states_microvolt_per_K": {"300 K": [773, 574, 377, 185], "600 K": [862, 663, 465, 268], "900 K": [889, 690, 492, 293]}, "seebeck_coefficient_by_axis_microvolt_per_K": {"a": {"300 K": [833, 634, 436, 240], "600 K": [885, 687, 488, 289], "900 K": [899, 700, 502, 302]}, "c": {"300 K": [null, null, null, null], "600 K": [null, null, null, null], "900 K": [null, null, null, null]}}, "conductivity_over_relaxation_time_1e18_per_ohm_m_s": {"300 K": [0.0013, 0.013, 0.13, 1.2], "600 K": [0.00067, 0.0067, 0.066, 0.64], "900 K": [0.00047, 0.0047, 0.046, 0.45]}, "conductivity_over_relaxation_time_by_axis_1e18_per_ohm_m_s": {"a": {"300 K": [0.0016, 0.016, 0.15, 1.4], "600 K": [0.00082, 0.0081, 0.081, 0.78], "900 K": [0.00057, 0.0057, 0.057, 0.55]}, "c": {"300 K": [null, null, null, null], "600 K": [null, null, null, null], "900 K": [null, null, null, null]}}, "fermi_level_below_the_valence_band_top_eV": {"300 K": [-0.2, -0.14, -0.08, -0.02], "600 K": [-0.46, -0.34, -0.22, -0.1], "900 K": [-0.72, -0.55, -0.37, -0.18]}, "conductivity_mass_in_electron_masses": {"300 K": [22, 22, 22, 24], "600 K": [42, 42, 42, 44], "900 K": [60, 61, 61, 62]}, "seebeck_mass_in_electron_masses": {"300 K": [14, 14, 14, 13], "600 K": [10, 10, 10, 10], "900 K": [7.6, 7.6, 7.6, 7.4]}, "highest_power_factor_over_relaxation_time_1e10_W_per_m_K2_s": {"300 K": 6.8, "600 K": 5.3, "900 K": 4.1}, "doping_at_that_power_factor_per_cm3": {"300 K": 1e+21, "600 K": 1e+21, "900 K": 1e+21}, "seebeck_coefficient_at_that_power_factor_microvolt_per_K": {"300 K": 240, "600 K": 288, "900 K": 301}, "gap_of_these_bands_eV": 6.34}, "structure": {"cell": {"a": 5.21, "c": 9.728}, "sites": [["Ca", "2b", 0, 0, 0], ["Mg", "2c", "1/3", "2/3", 0.25], ["Zn", "2d", "2/3", "1/3", 0.25], ["F", "12i", 0.0066, 0.3568, 0.1385]], "relaxed_in": "r²SCAN", "starting_structure": "a calculated one from the Alexandria database"}, "ground_state": {"method": "r²SCAN", "program": "dft", "energy_above_hull_meV_per_atom": 21, "magnetic_order": "none"}, "notes_on_the_results": {"notes": ["The holes are so heavy that they may hop rather than move in bands, which the calculation assumes.", "The bands have a gap of 6.34 eV, against a gap of 6.35 eV without spin–orbit coupling.", "Within 0.3 eV of their top, the valence bands have maxima at H (2 valleys), at Γ (one valley, shared by 2 bands, 0.01 eV lower), at K (2 valleys, 0.04 eV lower) and at A (one valley, shared by 2 bands, 0.06 eV lower). Valleys with a barrier of under 15 meV between them count as one. Where two bands cross, the interpolation can make the crossing look like a valley.", "The sums count the calculated bands' states within 1.2 eV of the band edges, with BoltzTraP2's limit on the Fermi function's argument (fd._FD_XMAX) set to 60. For the second set, our script finds the mean squared velocity at each energy in bins of 0.005 meV, on up to eight randomly shifted k-meshes.", "BoltzTraP2 interpolated the bands from 150 k-points that symmetry leaves distinct, and misses further points near the edges by about 1 meV. The crystal's lattice planes lie up to 9.7 Å apart, so each k-point near a band edge was put on a line of 16 across the zone, at right angles to those planes. As a check, the sums were repeated with lines of half as many, and with a Fourier series that is smoother from one line to the next, each time with other random shifts. That changes the given tables of Seebeck coefficients and conductivities by 2% or less, with a coefficient's size taken as at least 86 μV/K and at most 500. Any that it changes by over 5%, or doesn't give, is null, as is an axis's coefficient wherever its conductivity is. So is any mass or power factor that rests on one, or itself changes by over 10%, or whose best doping isn't settled.", "The highest power factor is sought among the dopings of 10¹⁷ to 10²¹ per cm³ that give the coefficient the carriers' own sign, and leave the Fermi level within 0.5 eV of the gap. At 300, 600 and 900 K it is still rising at one of those limits."]}, "run_times": {"this_property": ["r²SCAN+SOC single point with band energies, 2 runs (18 atoms, 48 k-points): 13 s (bands at 28 k-points) and 21 s (bands at 48 k-points) on 16 vCPUs (AMD EPYC).", "r²SCAN+SOC single point with band energies (18 atoms, 48 k-points, bands at 112 k-points): 69 s on 16 vCPUs (Intel Xeon).", "BoltzTraP2, band interpolation and Boltzmann transport, 3 runs (18 atoms, 12 bands): from 24 s to 29 s (both of those: 150 irreducible k-points) on 4 vCPUs (AMD EPYC), summing to 78 s.", "BoltzTraP2, band interpolation and search for valleys (18 atoms, 12 bands, 44 irreducible k-points): 3 s on 4 vCPUs (AMD EPYC).", "Together these used 33 vCPU-minutes."]}}